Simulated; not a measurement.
{"series": "Ions by the loss of OH from Mo(NtBu)ₙ(OH), in the gas", "what_changes": "the number of NtBu ligands, n", "about": "These values are gathered from the members' own records, and the series may have further members that aren't given here. A pair of members is compared in the methods that have both. The methods disagree on it if two put it in opposite orders, each by more than any stated margin, and it's otherwise too close to tell if one is within that margin. Signs are counted likewise. A percentage is null where the mean size is within the margin. Agreement between methods doesn't show that they're right.", "quantities": [{"quantity": "the threshold at 0 K of dissociative attachment, with the electron on what is lost, in eV", "methods_and_checks": ["A threshold is the least energy that an electron has to bring for the parts at rest, with no barrier or resonance calculated, and a negative one means that the step gives out energy. Single points in PySCF, in a triple-zeta basis with diffuse functions (quadruple zeta for CCSD(T)), on ωB97X-D3(BJ) structures, with a shared spin–orbit shift and, unless the value is vertical, zero-point energy. A member may never have been made. Each ion has the lowest form that any start reached. Other isomers weren't searched for, and may lie lower. Thresholds of attachment aren't checked against measurements."], "members": [{"member": "e⁻ + Mo(OH) → Mo + OH⁻", "ωB97M-V": 1.91, "PBE0-D3(BJ)": 1.89, "r²SCAN-D4": 1.93, "B2GP-PLYP-D3(BJ)": 1.91, "CCSD(T)": 1.8}, {"member": "e⁻ + Mo(NtBu)(OH) → Mo(NtBu) + OH⁻", "note": "The methods disagree on the spin of Mo(NtBu): the quintet is lower in PBE0-D3(BJ) and r²SCAN-D4, by up to 0.35 eV. The relaxed Mo(NtBu) is taken as the triplet in every method. In the reference determinant of CCSD(T), Mo(NtBu) is a mixture of spins (⟨S²⟩ is 2.23, against 2.00 for a pure triplet), which makes CCSD(T) and B2GP-PLYP-D3(BJ) less sure.", "ωB97M-V": 3.32, "PBE0-D3(BJ)": 3.63, "r²SCAN-D4": 3.79, "B2GP-PLYP-D3(BJ)": 3.38, "CCSD(T)": 3.25}, {"member": "e⁻ + Mo(NtBu)2(OH) → Mo(NtBu)2 + OH⁻", "note": "The methods disagree on the spin of Mo(NtBu)2: the singlet is lower in B2GP-PLYP-D3(BJ), by up to 0.08 eV. The relaxed Mo(NtBu)2 is taken as the triplet in every method.", "ωB97M-V": 3.12, "PBE0-D3(BJ)": 3.14, "r²SCAN-D4": 3.17, "B2GP-PLYP-D3(BJ)": 3.13}], "agreement": {"margin": 0.05, "all methods": {"on_each_member's_sign": {"agree": 3, "disagree": 0}, "on_each_pair's_order": {"agree": 3, "disagree": 0}}, "PBE0-D3(BJ) against ωB97M-V": {"on_each_member's_sign": {"agree": 3, "disagree": 0}, "on_each_pair's_order": {"agree": 3, "disagree": 0}, "mean_difference": 0.103, "mean_absolute_difference_as_percent_of_the_mean_size": 4.2, "mean_absolute_difference_in_changes_between_members_as_percent_of_their_mean_size": 23.4}, "r²SCAN-D4 against ωB97M-V": {"on_each_member's_sign": {"agree": 3, "disagree": 0}, "on_each_pair's_order": {"agree": 3, "disagree": 0}, "mean_difference": 0.18, "mean_absolute_difference_as_percent_of_the_mean_size": 6.5, "mean_absolute_difference_in_changes_between_members_as_percent_of_their_mean_size": 31.9}, "B2GP-PLYP-D3(BJ) against ωB97M-V": {"on_each_member's_sign": {"agree": 3, "disagree": 0}, "on_each_pair's_order": {"agree": 3, "disagree": 0}, "mean_difference": 0.0233, "mean_absolute_difference_as_percent_of_the_mean_size": 0.8, "mean_absolute_difference_in_changes_between_members_as_percent_of_their_mean_size": 4.3}, "CCSD(T) against ωB97M-V": {"on_each_member's_sign": {"agree": 2, "disagree": 0}, "on_each_pair's_order": {"agree": 1, "disagree": 0}, "mean_difference": -0.09, "mean_absolute_difference_as_percent_of_the_mean_size": 3.4, "mean_absolute_difference_in_changes_between_members_as_percent_of_their_mean_size": 2.8}}}, {"quantity": "the threshold at 0 K of dissociative ionisation, in eV", "methods_and_checks": ["A threshold is the least energy that an electron has to bring for the parts at rest, with no barrier or resonance calculated, and a negative one means that the step gives out energy. Single points in PySCF, in a triple-zeta basis with diffuse functions (quadruple zeta for CCSD(T)), on ωB97X-D3(BJ) structures, with a shared spin–orbit shift and, unless the value is vertical, zero-point energy. A member may never have been made. Each ion has the lowest form that any start reached. Other isomers weren't searched for, and may lie lower. The check that follows covers only the members that are marked as within it. On 16 measured thresholds of dissociative ionisation (of halomethanes, three hydrides and three carbonyls), ωB97M-V is off by a mean of 0.25 eV (2.1%), which passes the limit of 3% that was set beforehand, as do its trends."], "members": [{"member": "e⁻ + Mo(OH) → Mo⁺ + OH + 2 e⁻", "ωB97M-V": 10.53, "PBE0-D3(BJ)": 10.67, "r²SCAN-D4": 11.01, "B2GP-PLYP-D3(BJ)": 10.62, "CCSD(T)": 10.66}, {"member": "e⁻ + Mo(NtBu)(OH) → Mo(NtBu)⁺ + OH + 2 e⁻", "note": "In the reference determinant of B2GP-PLYP-D3(BJ), Mo(NtBu)⁺ is a mixture of spins (⟨S²⟩ is 4.16, against 3.75 for a pure quartet), which makes B2GP-PLYP-D3(BJ) less sure.", "ωB97M-V": 11.01, "PBE0-D3(BJ)": 10.87, "r²SCAN-D4": 10.92, "B2GP-PLYP-D3(BJ)": 11.12, "CCSD(T)": 11.07}, {"member": "e⁻ + Mo(NtBu)2(OH) → Mo(NtBu)2⁺ + OH + 2 e⁻", "note": "In the reference determinant of B2GP-PLYP-D3(BJ), Mo(NtBu)2⁺ is a mixture of spins (⟨S²⟩ is 1.30, against 0.75 for a pure doublet), which makes B2GP-PLYP-D3(BJ) less sure.", "ωB97M-V": 11.08, "PBE0-D3(BJ)": 10.86, "r²SCAN-D4": 10.91, "B2GP-PLYP-D3(BJ)": 11.32}], "agreement": {"margin": 0.05, "all methods": {"on_each_member's_sign": {"agree": 3, "disagree": 0}, "on_each_pair's_order": {"agree": 0, "disagree": 2, "too_close_to_tell": 1}}, "PBE0-D3(BJ) against ωB97M-V": {"on_each_member's_sign": {"agree": 3, "disagree": 0}, "on_each_pair's_order": {"agree": 2, "disagree": 0, "too_close_to_tell": 1}, "mean_difference": -0.0733, "mean_absolute_difference_as_percent_of_the_mean_size": 1.5, "mean_absolute_difference_in_changes_between_members_as_percent_of_their_mean_size": 65.5}, "r²SCAN-D4 against ωB97M-V": {"on_each_member's_sign": {"agree": 3, "disagree": 0}, "on_each_pair's_order": {"agree": 0, "disagree": 2, "too_close_to_tell": 1}, "mean_difference": 0.0733, "mean_absolute_difference_as_percent_of_the_mean_size": 2.3, "mean_absolute_difference_in_changes_between_members_as_percent_of_their_mean_size": 118.2}, "B2GP-PLYP-D3(BJ) against ωB97M-V": {"on_each_member's_sign": {"agree": 3, "disagree": 0}, "on_each_pair's_order": {"agree": 3, "disagree": 0}, "mean_difference": 0.147, "mean_absolute_difference_as_percent_of_the_mean_size": 1.3, "mean_absolute_difference_in_changes_between_members_as_percent_of_their_mean_size": 27.3}, "CCSD(T) against ωB97M-V": {"on_each_member's_sign": {"agree": 2, "disagree": 0}, "on_each_pair's_order": {"agree": 1, "disagree": 0}, "mean_difference": 0.095, "mean_absolute_difference_as_percent_of_the_mean_size": 0.9, "mean_absolute_difference_in_changes_between_members_as_percent_of_their_mean_size": 14.6}}}, {"quantity": "the threshold at 0 K of dissociative attachment, with the electron on what remains, in eV", "methods_and_checks": ["A threshold is the least energy that an electron has to bring for the parts at rest, with no barrier or resonance calculated, and a negative one means that the step gives out energy. Single points in PySCF, in a triple-zeta basis with diffuse functions (quadruple zeta for CCSD(T)), on ωB97X-D3(BJ) structures, with a shared spin–orbit shift and, unless the value is vertical, zero-point energy. A member may never have been made. Each ion has the lowest form that any start reached. Other isomers weren't searched for, and may lie lower. Thresholds of attachment aren't checked against measurements."], "members": [{"member": "e⁻ + Mo(OH) → Mo⁻ + OH", "ωB97M-V": 3.0, "PBE0-D3(BJ)": 3.12, "r²SCAN-D4": 3.21, "B2GP-PLYP-D3(BJ)": 3.08, "CCSD(T)": 2.88}, {"member": "e⁻ + Mo(NtBu)(OH) → Mo(NtBu)⁻ + OH", "note": "In the reference determinant of B2GP-PLYP-D3(BJ), Mo(NtBu)⁻ is a mixture of spins (⟨S²⟩ is 4.26, against 3.75 for a pure quartet), which makes B2GP-PLYP-D3(BJ) less sure.", "ωB97M-V": 4.23, "PBE0-D3(BJ)": 4.35, "r²SCAN-D4": 4.38, "B2GP-PLYP-D3(BJ)": 4.5, "CCSD(T)": 4.25}, {"member": "e⁻ + Mo(NtBu)2(OH) → Mo(NtBu)2⁻ + OH", "ωB97M-V": 3.43, "PBE0-D3(BJ)": 3.41, "r²SCAN-D4": 3.52, "B2GP-PLYP-D3(BJ)": 3.76}], "agreement": {"margin": 0.05, "all methods": {"on_each_member's_sign": {"agree": 3, "disagree": 0}, "on_each_pair's_order": {"agree": 3, "disagree": 0}}, "PBE0-D3(BJ) against ωB97M-V": {"on_each_member's_sign": {"agree": 3, "disagree": 0}, "on_each_pair's_order": {"agree": 3, "disagree": 0}, "mean_difference": 0.0733, "mean_absolute_difference_as_percent_of_the_mean_size": 2.4, "mean_absolute_difference_in_changes_between_members_as_percent_of_their_mean_size": 11.4}, "r²SCAN-D4 against ωB97M-V": {"on_each_member's_sign": {"agree": 3, "disagree": 0}, "on_each_pair's_order": {"agree": 3, "disagree": 0}, "mean_difference": 0.15, "mean_absolute_difference_as_percent_of_the_mean_size": 4.2, "mean_absolute_difference_in_changes_between_members_as_percent_of_their_mean_size": 9.8}, "B2GP-PLYP-D3(BJ) against ωB97M-V": {"on_each_member's_sign": {"agree": 3, "disagree": 0}, "on_each_pair's_order": {"agree": 3, "disagree": 0}, "mean_difference": 0.227, "mean_absolute_difference_as_percent_of_the_mean_size": 6.4, "mean_absolute_difference_in_changes_between_members_as_percent_of_their_mean_size": 20.3}, "CCSD(T) against ωB97M-V": {"on_each_member's_sign": {"agree": 2, "disagree": 0}, "on_each_pair's_order": {"agree": 1, "disagree": 0}, "mean_difference": -0.05, "mean_absolute_difference_as_percent_of_the_mean_size": 1.9, "mean_absolute_difference_in_changes_between_members_as_percent_of_their_mean_size": 11.4}}}]}